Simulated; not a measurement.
{"formula": "TiNi2ZnAl4", "space_group": "I4/mmm", "property": "plasma frequency and Fermi velocity", "method": {"name": "r²SCAN", "program": "The DFT code and BoltzTraP2 26.3.1", "known_error": "In our tests on 28 metals, its plasma frequencies missed the measured ones by 13% in the median and were mostly too high, most of all in the magnets Fe and FeSn, at 1.7 and 2.6 times the measured."}, "notes": ["BoltzTraP2 interpolated the bands from 180 irreducible k-points. The sums over the Fermi surface are at 300 K, without spin–orbit coupling. The plasma frequency is Drude's, unscreened. All electrons are taken to have one mean free path λ, which isn't calculated. Correlations that make electrons heavier are left out."], "structure": {"cell": {"a": 3.912, "c": 14.135}, "sites": [["Ti", "2a", 0, 0, 0], ["Ni", "4e", 0, 0, 0.2395], ["Zn", "2b", 0, 0, 0.5], ["Al", "8g", 0, 0.5, 0.1413]], "relaxed_in": "r²SCAN", "starting_structure": "a calculated one, made by putting other elements into a structure from the Materials Project or the Crystallography Open Database and relaxing it with the learned potential PET-OMat"}, "values": {"plasma_frequency_eV": 3.9, "rms_fermi_velocity_1e5_m_per_s": 3.93, "resistivity_times_mean_free_path_1e-16_ohm_m2": 14.1, "lowest_plasma_frequency_eV": 3.33, "highest_plasma_frequency_eV": 4.15, "resistivity_times_mean_free_path_along_best_axis_1e-16_ohm_m2": 12.1, "resistivity_times_mean_free_path_along_worst_axis_1e-16_ohm_m2": 21.1}, "ground_state": {"method": "r²SCAN", "program": "dft", "energy_above_hull_meV_per_atom": 31, "magnetic_order": "none"}, "notes_on_the_results": {"notes": ["The plasma frequency is 4.15 eV in the ab plane and 3.33 along c, with a root mean square of 3.90. On their own k-mesh, these sums have 0.51 states per eV and atom at the Fermi level.", "The resistivity times λ is 12.1 × 10⁻¹⁶ Ω m² in the ab plane and 21.1 along c, with a harmonic mean of 14.1."]}, "run_times": {"this_property": ["r²SCAN single point with band energies, 2 runs (8 atoms, 400 k-points): 6 s (bands at 87 k-points) and 9 s (bands at 180 k-points) on 4 vCPUs (AMD EPYC).", "r²SCAN single point with band energies (8 atoms, 400 k-points, bands at 320 k-points): 7 s on 16 vCPUs (Intel Xeon).", "BoltzTraP2, band interpolation and Boltzmann transport, 2 runs (8 atoms, 5 bands): 5 s (87 irreducible k-points) and 5 s (180 irreducible k-points) on 4 vCPUs (Intel Xeon).", "Together these used 3.5 vCPU-minutes."]}}